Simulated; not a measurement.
{"formula": "Ag3Mo3O9(AsO4)", "space_group": "P-1", "property": "spin–orbit splittings at the band edges", "method": {"name": "r²SCAN with spin–orbit coupling", "program": "dft", "known_error": "In our tests on 11 semiconductors with no atom heavier than tellurium, r²SCAN's split-off energies were typically 5% under the measured ones (in Carrier and Wei, arXiv:cond-mat/0403409), while its gaps are usually too narrow, and its spin splittings have had only one test against measurement (Sakano et al., arXiv:1205.3005)."}, "notes": ["The bands, and so the gap, were made self-consistent with spin–orbit coupling, with no atom moved.", "The crystal has an inversion, which with time reversal keeps every level twofold, so no band's spins are split.", "Coordinates of k are in the reciprocal axes of the conventional cell.", "The remaining notes are on the crystal's structure and ground state.", "r²SCAN puts Cu's and Ag's filled d levels too high, so such a compound's gap is typically 0.8 to 1.5 eV too narrow, and can close."], "structure": {"cell": {"a": 8.052, "b": 8.166, "c": 9.668, "alpha": 113.57, "beta": 98.67, "gamma": 105.25}, "sites": [["Ag", "2i", 0.0814, 0.3447, 0.0586], ["Ag", "2i", 0.2598, 0.536, 0.5529], ["Ag", "2i", 0.3859, 0.6469, 0.9222], ["Mo", "2i", 0.1164, 0.9492, 0.7386], ["Mo", "2i", 0.3037, 0.0839, 0.2509], ["Mo", "2i", 0.4824, 0.2133, 0.6412], ["As", "2i", 0.0612, 0.7229, 0.3383], ["O", "2i", 0.0232, 0.2653, 0.5106], ["O", "2i", 0.0715, 0.4635, 0.8342], ["O", "2i", 0.0885, 0.9274, 0.3216], ["O", "2i", 0.1109, 0.1782, 0.2399], ["O", "2i", 0.2064, 0.1487, 0.9226], ["O", "2i", 0.2241, 0.7999, 0.7535], ["O", "2i", 0.2433, 0.8824, 0.0739], ["O", "2i", 0.2601, 0.6878, 0.3786], ["O", "2i", 0.2599, 0.0712, 0.6389], ["O", "2i", 0.4051, 0.3139, 0.5244], ["O", "2i", 0.4431, 0.0041, 0.3731], ["O", "2i", 0.4477, 0.6174, 0.1629], ["O", "2i", 0.4582, 0.2594, 0.2309]], "relaxed_in": "r²SCAN", "starting_structure": "a calculated one from the Materials Project"}, "values": {"r²SCAN_gap_without_the_coupling_eV": 1.8, "r²SCAN_gap_with_the_coupling_eV": 1.77, "valence_top_at": "near k = (0.37, 0.04, 0.29)", "conduction_bottom_at": "near k = (−0.5, 0.29, 0.25)", "valence_spin_splitting_meV": 0, "valence_spin_splitting_coefficient_α_eV_Å": 0, "conduction_spin_splitting_meV": 0, "conduction_spin_splitting_coefficient_α_eV_Å": 0}, "ground_state": {"method": "r²SCAN", "program": "dft", "energy_above_hull_meV_per_atom": 0, "magnetic_order": "none"}, "notes_on_the_results": {"notes": ["Without the coupling, neither edge is a threefold level that lies clear of the other bands, so no split-off energy is given."]}, "run_times": {"this_property": ["r²SCAN+SOC single point with band energies (40 atoms, 18 k-points, with a search for the band edges over many further k-points): 50 s on 16 vCPUs (AMD EPYC)."]}}